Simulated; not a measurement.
{"series": "Knocking atoms off bare Cu(111), then modified (added Cl: 4 in the cell, or 6.1 per nm²), along the normal", "what_changes": "the kicked atoms", "about": "These values are gathered from the members' own records, and the series may have further members that aren't given here. A pair of members is compared in the methods that have both. The methods disagree on it if two put it in opposite orders, each by more than any stated margin, and it's otherwise too close to tell if one is within that margin. Signs are counted likewise. A percentage is null where the mean size is within the margin. Agreement between methods doesn't show that they're right.", "quantities": [{"quantity": "the least kick that takes it off, in eV", "methods_and_checks": ["Molecular dynamics in r²SCAN in VASP, on few k-points, with each threshold found to within 3%. Where surfaces are compared, each has one site, chosen for its few bonds to the host, and beside a foreign atom if any is. It needn't be the easiest site. A group's atoms all get the same velocity, and the threshold for a recoil of just one of them could be quite different. A sample was searched again in other functionals. Three thresholds in r²SCAN were checked against electron-beam damage. A threshold's largest part is the energy to free an atom, which was checked by 24 elements' cohesive energies, without zero-point or spin–orbit terms. In r²SCAN those are a mean of 0.36 eV (6%) off, and the differences between elements 0.51 eV (25%), of which 94% have the right sign. The three thresholds meet the marks that were set beforehand, but those differences miss theirs, of 20%, so a comparison between elemental solids is rough."], "members": [{"member": "Cl from atom 60, with 3 bonds to Cu", "r²SCAN": 3.65}, {"member": "CuCl from atom 48, with 11 bonds to Cu", "r²SCAN": 4.87}]}, {"quantity": "the frozen removal energy, in eV", "methods_and_checks": ["In VASP, on few k-points. The energy to take the kicked atoms far away with every atom frozen, theirs and the slab's, as single points on the r²SCAN structure. The slab and the free atoms are each neutral, and each the lowest that a few starting spins led to. The other methods start from r²SCAN's electronic states, and only rVV10 has long-range dispersion. Nothing relaxes, so it's more than a desorption energy. It can't be measured."], "members": [{"member": "Cl from atom 60, with 3 bonds to Cu", "r²SCAN": 3.48, "r²SCAN+rVV10": 3.68, "PBEsol": 3.69, "RPBE": 2.88}, {"member": "CuCl from atom 48, with 11 bonds to Cu", "r²SCAN": 4.74, "r²SCAN+rVV10": 5.2, "PBEsol": 4.95, "RPBE": 3.05}], "agreement": {"margin": 0.1, "all methods": {"on_each_member's_sign": {"agree": 2, "disagree": 0}, "on_each_pair's_order": {"agree": 1, "disagree": 0}}, "r²SCAN+rVV10 against r²SCAN": {"on_each_member's_sign": {"agree": 2, "disagree": 0}, "on_each_pair's_order": {"agree": 1, "disagree": 0}, "mean_difference": 0.33, "mean_absolute_difference_as_percent_of_the_mean_size": 8.0, "mean_absolute_difference_in_changes_between_members_as_percent_of_their_mean_size": 20.6}, "PBEsol against r²SCAN": {"on_each_member's_sign": {"agree": 2, "disagree": 0}, "on_each_pair's_order": {"agree": 1, "disagree": 0}, "mean_difference": 0.21, "mean_absolute_difference_as_percent_of_the_mean_size": 5.1, "mean_absolute_difference_in_changes_between_members_as_percent_of_their_mean_size": 0.0}, "RPBE against r²SCAN": {"on_each_member's_sign": {"agree": 2, "disagree": 0}, "on_each_pair's_order": {"agree": 1, "disagree": 0}, "mean_difference": -1.15, "mean_absolute_difference_as_percent_of_the_mean_size": 27.9, "mean_absolute_difference_in_changes_between_members_as_percent_of_their_mean_size": 86.5}}}]}